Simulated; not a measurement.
{"formula": "Ta3S5", "space_group": "P1", "property": "surface energy and work function", "of": {"face": "(1 0 0)", "terminations": ["S, with S at 0.15 Å, Ta at 0.25 Å and S at 0.77 Å beneath it as cut", "TaS, with S at 0.17 Å and TaS at 0.68 Å beneath it as cut"]}, "method": {"name": "r²SCAN on a slab", "program": "dft", "known_error": "In our r²SCAN tests, work functions were 0.2 eV too low on average and up to 0.7 (37 faces of 16 crystals), and five elements' mean surface energies within 21% of measurement; compounds' are untested."}, "notes": ["The surface stress is rough: in our test on one face of a metal, it went from 0.8 to 1.9 N/m with the mesh and the thickness.", "The cut breaks 12.3 Ta–S (2.43 to 2.52 Å) and 9.9 Ta–Ta (3.23 to 3.38 Å) bonds per nm², for the two new faces together.", "The slab's two sides differ, so its energy and stress are their means, and any pair of numbers is in the order of the terminations.", "The slab is bare and stoichiometric. A learned potential (PET-OMat) chose its cut and starting positions, from which r²SCAN relaxed it, with its middle held. A reconstruction may have been missed, and no other thickness was tried.", "The values leave out spin–orbit coupling."], "caution": "Some of these results are doubtful; see the notes after them.", "values": {"mean_surface_energy_J_per_m2": 0.94, "work_function_eV": [4.99, 4.79], "mean_tensile_surface_stress_averaged_over_directions_N_per_m": 0.9, "outer_atoms_move_out_from_slab_middle_A": [{"S": 0.16}, {"S": 0.1, "Ta": -0.32}]}, "structure": {"cell": {"a": 7.875, "b": 8.832, "c": 9.192, "alpha": 93.97, "beta": 95.14, "gamma": 113.4}, "sites": [["Ta", "1a", 0, 0, 0], ["Ta", "1a", 0.0306, 0.8968, 0.5038], ["Ta", "1a", 0.1412, 0.3086, 0.6042], ["Ta", "1a", 0.233, 0.7051, 0.703], ["Ta", "1a", 0.3391, 0.1039, 0.8016], ["Ta", "1a", 0.4346, 0.5026, 0.8957], ["Ta", "1a", 0.544, 0.908, 0.0031], ["Ta", "1a", 0.5924, 0.3949, 0.5974], ["Ta", "1a", 0.6381, 0.303, 0.1068], ["Ta", "1a", 0.7394, 0.7068, 0.2016], ["Ta", "1a", 0.8385, 0.1032, 0.3004], ["Ta", "1a", 0.9357, 0.5042, 0.4033], ["S", "1a", 0.0038, 0.0539, 0.7336], ["S", "1a", 0.0452, 0.9534, 0.249], ["S", "1a", 0.1065, 0.4529, 0.8319], ["S", "1a", 0.1321, 0.3565, 0.3424], ["S", "1a", 0.2078, 0.8539, 0.9343], ["S", "1a", 0.2295, 0.7528, 0.4433], ["S", "1a", 0.3038, 0.2536, 0.0315], ["S", "1a", 0.3251, 0.1427, 0.5354], ["S", "1a", 0.4119, 0.6562, 0.1267], ["S", "1a", 0.431, 0.5672, 0.6347], ["S", "1a", 0.5085, 0.0504, 0.2313], ["S", "1a", 0.5318, 0.9544, 0.7408], ["S", "1a", 0.6016, 0.4526, 0.3321], ["S", "1a", 0.6411, 0.354, 0.8483], ["S", "1a", 0.704, 0.8527, 0.4275], ["S", "1a", 0.7321, 0.7473, 0.9325], ["S", "1a", 0.8046, 0.2512, 0.5308], ["S", "1a", 0.8382, 0.1702, 0.0401], ["S", "1a", 0.8986, 0.6492, 0.6347], ["S", "1a", 0.933, 0.5556, 0.1444]], "relaxed_in": "r²SCAN", "starting_structure": "a guess, made by putting other elements into another crystal's structure, and relaxing or resizing it with learned potentials", "slab": {"atoms": 64, "thickness_A": 14.3, "surface_cell": {"a": 8.83, "b": 9.19, "gamma": 94.0}}}, "ground_state": {"method": "r²SCAN", "program": "dft", "energy_above_hull_meV_per_atom": 0, "magnetic_order": "none"}, "notes_on_the_results": {"notes": ["Relaxing moves S atoms by up to 2.1 Å, so the values are of a face that has rearranged, and may no longer end as it was cut.", "Another cut of this face gives 0.98 J/m², as the mean of its two sides.", "The remaining notes are on the crystal's structure and ground state.", "The ground state's bands, in r²SCAN, touch or overlap only slightly, and that functional can close a real gap."]}, "run_times": {"this_property": ["The learned potential PET-OMat, first guess at the structure, which DFT may not use (32 atoms): 11 s on 4 vCPUs (AMD EPYC).", "The learned potential PET-OMat, screening and relaxations of candidate slabs, 4 runs: from 67 s (at most 112 atoms, 1 face) to 3.9 min (at most 112 atoms, 12 faces) on 16 vCPUs (AMD EPYC), summing to 9.7 min.", "r²SCAN relaxation in a fixed cell, 6 runs (64 atoms, cell with vacuum): from 2.7 min (25 k-points, 7 steps) to 5.2 min (20 k-points, 13 steps) on 16 vCPUs (AMD EPYC), summing to 24 min.", "r²SCAN single point, 9 runs: from 2.0 min to 3.0 min (both of those: 64 atoms, 35 k-points, cell with vacuum) on 16 vCPUs (AMD EPYC), summing to 22 min.", "Together these used 15 vCPU-hours.", "These runs were for 6 cuts of its faces together."]}}